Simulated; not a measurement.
{"formula": "AgCuF6", "space_group": "R-3", "property": "infrared spectrum", "method": {"name": "r²SCAN, from the harmonic vibrations at Γ and the Born charges, with those charges from Berry phases, and with the electronic permittivity in HSE06", "program": "dft", "known_error": "In our tests of r²SCAN on 200 measured infrared and Raman lines of 41 crystals, half of the frequencies were within 1.6% and nine in ten within 7%, soft ones worst, but no intensity was compared with a measurement; none of those tests was on a magnet."}, "notes": ["In our tests HSE06's electronic permittivity was 5% below the measured one in MnO, and 7 to 25% below PBEsol+U's in four oxides.", "By symmetry, the optical modes are 3Ag + 3Eg, seen in Raman spectra alone; and 4Au + 4Eu, seen in infrared spectra alone.", "Only a few kinds of bond are examined in naming a mode's motion, so it may also stretch others.", "The lines are at their harmonic, transverse frequencies. Stability away from Γ wasn't calculated. Intensities are areas, averaged over directions and for a mole of the formula as it's written. A relative one has the largest as 100, and is null where symmetry forbids the line. Brackets give the direction of the field that is absorbed. Only the main shares of the kinetic energy are given.", "The remaining notes are on the crystal's structure and ground state.", "r²SCAN can choose the wrong magnetic order, or give one to a crystal that really has none."], "caution": "The crystal's structure or ground state is in some doubt; see the notes after the results.", "structure": {"cell": {"a": 5.027, "c": 13.683}, "sites": [["Ag", "3a", 0, 0, 0], ["Cu", "3b", 0, 0, 0.5], ["F", "18f", 0.018, 0.3742, 0.246]], "relaxed_in": "r²SCAN", "starting_structure": "a calculated one from the Alexandria database"}, "values": {"infrared_active_lines": 8, "strongest_line_cm-1": 514, "its_intensity_km_per_mol": 1879, "total_intensity_km_per_mol": 3511, "highest_polar_longitudinal_frequency_cm-1": 611, "lines": [{"frequency_cm-1": 132, "symmetry": "Eg", "relative_intensity": null, "raman_active": true, "kinetic_energy": "F 100%"}, {"frequency_cm-1": 180, "symmetry": "Eu (⊥ c)", "relative_intensity": 1, "raman_active": false, "kinetic_energy": "F 88%"}, {"frequency_cm-1": 191, "symmetry": "Au (∥ c)", "relative_intensity": 2, "raman_active": false, "kinetic_energy": "F 65%, Ag 29%"}, {"frequency_cm-1": 213, "symmetry": "Ag", "relative_intensity": null, "raman_active": true, "kinetic_energy": "F 100%"}, {"frequency_cm-1": 214, "symmetry": "Eu (⊥ c)", "relative_intensity": 5, "raman_active": false, "kinetic_energy": "F 47%, Ag 27%, Cu 26%"}, {"frequency_cm-1": 239, "symmetry": "Au (∥ c)", "relative_intensity": 3, "raman_active": false, "kinetic_energy": "F 79%, Cu 18%"}, {"frequency_cm-1": 246, "symmetry": "Ag", "relative_intensity": null, "raman_active": true, "kinetic_energy": "F 100%"}, {"frequency_cm-1": 280, "symmetry": "Eg", "relative_intensity": null, "raman_active": true, "kinetic_energy": "F 100%"}, {"frequency_cm-1": 351, "symmetry": "Au (∥ c)", "relative_intensity": 0, "raman_active": false, "kinetic_energy": "Cu 39%, F 35%, Ag 26%"}, {"frequency_cm-1": 353, "symmetry": "Eu (⊥ c)", "relative_intensity": 9, "raman_active": false, "kinetic_energy": "F 42%, Cu 39%, Ag 19%"}, {"frequency_cm-1": 435, "symmetry": "Eg", "relative_intensity": null, "raman_active": true, "kinetic_energy": "F 100%", "motion": "stretches Cu–F"}, {"frequency_cm-1": 495, "symmetry": "Ag", "relative_intensity": null, "raman_active": true, "kinetic_energy": "F 100%", "motion": "stretches Cu–F"}, {"frequency_cm-1": 508, "symmetry": "Au (∥ c)", "relative_intensity": 67, "raman_active": false, "kinetic_energy": "F 81%", "motion": "stretches Cu–F"}, {"frequency_cm-1": 514, "symmetry": "Eu (⊥ c)", "relative_intensity": 100, "raman_active": false, "kinetic_energy": "F 83%", "motion": "stretches Cu–F"}]}, "ground_state": {"method": "r²SCAN", "program": "dft", "energy_above_hull_meV_per_atom": 1, "magnetic_order": "ferrimagnetic"}, "notes_on_the_results": {"notes": ["The Born charges, as means over directions and each element's atoms, are 3.53 for Ag, 3.72 for Cu and −1.21 for F. A line's dipole needn't follow from the mean Born charges, since their principal values run from −2.75 to −0.39 for F.", "The remaining notes are on the crystal's structure and ground state.", "Without a U, the gap in r²SCAN of a compound with moments on an open d shell can be several times too narrow."]}, "run_times": {"this_property": ["r²SCAN finite-difference Γ-point phonons with their ground state (8 atoms, 6×6×6 k-mesh, spin-polarised): 28 s on 16 vCPUs (AMD EPYC).", "r²SCAN single point with Berry-phase polarisation (8 atoms, 8×8×8 k-mesh, spin-polarised): 20 s on 4 vCPUs (Intel Xeon).", "r²SCAN single point with Berry-phase polarisation, 8 runs (8 atoms, 8×8×8 k-mesh, spin-polarised): 11 to 38 s each on 16 vCPUs, summing to 3.2 min.", "HSE06 single point (8 atoms, 98 k-points, spin-polarised): 19 s on 16 vCPUs (Intel Xeon).", "HSE06 DFPT permittivity and Born charges with their ground state (8 atoms, 98 k-points, further k-points of its own for the field's response, spin-polarised): 4.2 min on 16 vCPUs (Intel Xeon).", "Together these used 2.2 vCPU-hours."]}}